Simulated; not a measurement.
{"formula": "Ba5SiO4Cl6", "space_group": "C2/c", "property": "electric field gradients and quadrupole couplings", "method": {"name": "r²SCAN", "program": "dft", "known_error": "In our tests on 74 crystals, 83 quadrupole couplings of various elements lay typically 10% from the measured ones, and within 25% four times in five, though small ones can be far off."}, "notes": ["The gradients are for atoms at rest. Vzz is the tensor's principal value of largest size. A coupling is the size of eQVzz/h, for the isotope's tabulated quadrupole moment Q (Stone, IAEA, INDC(NDS)-0833, 2021). A site's number counts its element's sites in the structure's order.", "The remaining notes are on the crystal's structure and ground state.", "The gap in r²SCAN is typically 20 to 30% too narrow, by our tests."], "caution": "Some of these results are doubtful; see the notes after them.", "values": {"sites": {"Ba1": {"Vzz_1e21_V_per_m2": 13.8, "asymmetry": 0.67, "isotope": "137Ba", "quadrupole_coupling_size_MHz": 79.0, "highest_NQR_line_MHz": 42.4}, "Ba2": {"Vzz_1e21_V_per_m2": -11.9, "asymmetry": 0.76, "isotope": "137Ba", "quadrupole_coupling_size_MHz": 68.0, "highest_NQR_line_MHz": 37.1}, "Ba3": {"Vzz_1e21_V_per_m2": -10.4, "asymmetry": 0.5, "isotope": "137Ba", "quadrupole_coupling_size_MHz": 59.4, "highest_NQR_line_MHz": 30.9}, "Si": {"Vzz_1e21_V_per_m2": -1.32, "asymmetry": 0.06}, "O1": {"Vzz_1e21_V_per_m2": 3.41, "asymmetry": 0.11, "isotope": "17O", "quadrupole_coupling_size_MHz": 2.11, "highest_NQR_line_MHz": 0.632}, "O2": {"Vzz_1e21_V_per_m2": 3.15, "asymmetry": 0.32, "isotope": "17O", "quadrupole_coupling_size_MHz": 1.95, "highest_NQR_line_MHz": 0.574}, "Cl1": {"Vzz_1e21_V_per_m2": -2.0, "asymmetry": 0.86, "Vzz_axis": "towards a neighbouring Cl", "isotope": "35Cl", "quadrupole_coupling_size_MHz": 3.96, "highest_NQR_line_MHz": 2.21}, "Cl2": {"Vzz_1e21_V_per_m2": -3.51, "asymmetry": 0.08, "Vzz_axis": "at 64° to its shortest bond (to Ba)", "isotope": "35Cl", "quadrupole_coupling_size_MHz": 6.94, "highest_NQR_line_MHz": 3.48}, "Cl3": {"Vzz_1e21_V_per_m2": -2.16, "asymmetry": 0.27, "Vzz_axis": "at 34° to its shortest bond (to Ba)", "isotope": "35Cl", "quadrupole_coupling_size_MHz": 4.26, "highest_NQR_line_MHz": 2.15}, "Cl4": {"Vzz_1e21_V_per_m2": -1.33, "asymmetry": 0.46, "Vzz_axis": "at 78° to its shortest bond (to Ba)", "isotope": "35Cl", "quadrupole_coupling_size_MHz": 2.63, "highest_NQR_line_MHz": 1.36}}}, "structure": {"cell": {"a": 9.485, "b": 14.791, "c": 11.777, "beta": 104.7}, "sites": [["Ba", "4e", 0, 0.7019, 0.25], ["Ba", "8f", 0.0541, 0.1271, 0.4803], ["Ba", "8f", 0.1535, 0.4225, 0.1334], ["Si", "4e", 0, 0.9227, 0.25], ["O", "8f", 0.0786, 0.02, 0.8674], ["O", "8f", 0.1211, 0.1438, 0.7145], ["Cl", "4c", 0.25, 0.25, 0], ["Cl", "4e", 0, 0.2584, 0.25], ["Cl", "8f", 0.1314, 0.3499, 0.5498], ["Cl", "8f", 0.1771, 0.4713, 0.8674]], "relaxed_in": "r²SCAN", "starting_structure": "a measured one from the Crystallography Open Database"}, "ground_state": {"method": "r²SCAN", "program": "dft", "energy_above_hull_meV_per_atom": 0, "magnetic_order": "none"}, "notes_on_the_results": {"notes": ["By Löwdin's projections, Cl1's p orbital along the axis of Vzz holds 1.85 electrons, and the two across it 1.82 each on average; Cl2's p orbital along the axis of Vzz holds 1.88 electrons, and the two across it 1.83 each on average; Cl3's p orbital along the axis of Vzz holds 1.84 electrons, and the two across it 1.82 each on average. These counts move charge from anions to cations, so they compare only between sites with like neighbours, and to about 0.03 electron. In our tests an imbalance of under 0.2 electron followed the gradient poorly.", "Where the asymmetry is near 1, Vzz's sign and axis say little."]}, "run_times": {"this_property": ["r²SCAN single point with electric field gradients (32 atoms, 63 k-points): 15 s on 16 vCPUs (AMD EPYC).", "r²SCAN single point (32 atoms, 63 k-points): 32 s on 16 vCPUs (AMD EPYC).", "Together these used 13 vCPU-minutes."]}}